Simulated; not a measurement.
{"formula": "WP4O12", "space_group": "C2/c", "property": "effective masses", "method": {"name": "r²SCAN+U without spin–orbit coupling or phonons, as the bare bands' conductivity masses, averaged over each edge's carriers at 300 K", "program": "The DFT code and BoltzTraP2 26.3.1"}, "notes": ["A carrier's mass is the harmonic mean over directions.", "The distance to the next band is the least at one k-point, among the states within 0.1 eV of the edge.", "Spin–orbit coupling on its heavy atoms can change the masses markedly.", "The moments are held in their order, which a real crystal may have lost at 300 K. Another order, even of nearly the same energy, can halve or double a heavy mass.", "Values are capped at 50 mₑ. A heavier mass is only rough, and the interpolation's noise can make it far too light.", "These masses can depend strongly on the U, and with the same U two codes differed by a quarter in one of our tests. Real carriers in such a crystal may hop as small polarons, which are left out.", "Coordinates of k are in the reciprocal axes of the conventional cell.", "The remaining notes are on the crystal's structure and ground state.", "The gap in r²SCAN+U may be too narrow, but a U on Mo or W can also open a gap in a crystal that is really a metal.", "The magnetic orders were compared without spin–orbit coupling, which is strong on W, and can change which is lowest.", "r²SCAN+U can choose the wrong magnetic order, or give one to a crystal that really has none."], "caution": "Some of these results are doubtful; see the notes after them.", "values": {"electron_mass_mₑ": 15, "electron_masses_by_direction_mₑ": {"along a": 6.5, "along b": 26, "normal to the ab plane": "over 50"}, "electron_density_of_states_mass_mₑ": 13, "effective_density_of_conduction_states_at_300_K_per_cm3": 1.1e+21, "conduction_bottom_at": "Γ", "distance_to_the_next_conduction_band_of_its_spin_eV": 0.98, "hole_mass_mₑ": 27, "hole_masses_by_direction_mₑ": {"at 2° from a": 14, "along b": 27, "at 2° from the normal to the ab plane": "over 50"}, "hole_density_of_states_mass_mₑ": 22, "effective_density_of_valence_states_at_300_K_per_cm3": 2.6e+21, "valence_top_at": "near k = (0, 0.31, 0)", "distance_to_the_next_valence_band_of_its_spin_eV": 0.0}, "structure": {"cell": {"a": 14.895, "b": 7.362, "c": 9.437, "beta": 116.02}, "sites": [["W", "4e", 0, 0.1697, 0.25], ["P", "8f", 0.1253, 0.1505, 0.6582], ["P", "8f", 0.1651, 0.4573, 0.2103], ["O", "8f", 0.0483, 0.1739, 0.4927], ["O", "8f", 0.0976, 0.0274, 0.7608], ["O", "8f", 0.1007, 0.3539, 0.2705], ["O", "8f", 0.1523, 0.3354, 0.7497], ["O", "8f", 0.1563, 0.4263, 0.0526], ["O", "8f", 0.2234, 0.0793, 0.6525]], "relaxed_in": "r²SCAN+U (U = 3 eV on W)", "starting_structure": "a calculated one from the Alexandria database"}, "ground_state": {"method": "r²SCAN+U", "program": "dft", "energy_above_hull_meV_per_atom": 10, "magnetic_order": "antiferromagnetic"}, "notes_on_the_results": {"notes": ["Electrons, whose edge lies at Γ: 6.48 mₑ along a, 25.9 along b and 1000 normal to the ab plane, with a harmonic mean of 15.5. Their density-of-states mass, with all bands and valleys, is 12.5 mₑ. At the edge's own wavevector, the next band of its spin lies 0.99 eV higher. Among the states within 0.1 eV of the edge, that vertical distance falls to about 0.98 eV.", "The valence band comes within 0.02 eV of its top at Γ too.", "Holes, whose edge lies at a point near k = (0, 0.31, 0): 14.5 mₑ at 2° from a, 26.8 along b and 160 at 2° from the normal to the ab plane, with a harmonic mean of 26.7. Their band comes within 0.02 eV of that edge at Γ, where the gap counts as direct. Their density-of-states mass, with all bands and valleys, is 21.8 mₑ. At the edge's own wavevector, the next band of its spin lies 0.05 eV lower. Among the states within 0.1 eV of the edge, that vertical distance falls to zero."], "on_the_method": {"known_error": "We have no test on magnets or on bands as narrow as its electrons' and holes', whose masses depend strongly on the functional and the U, and whose real carriers often hop as small polarons."}}, "run_times": {"this_property": ["r²SCAN+U single point with band energies, 5 runs (34 atoms, 100 k-points, spin-polarised): from 43 s (bands at 1 k-point) to 3.5 min (bands at 320 k-points) on 16 vCPUs (AMD EPYC), summing to 11 min.", "BoltzTraP2, band interpolation and Boltzmann transport (34 atoms, 6 bands, 187 irreducible k-points): 3 s on 4 vCPUs (AMD EPYC).", "Together these used 3.0 vCPU-hours."]}}